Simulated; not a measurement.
{"formula": "VS2", "space_group": "P-3m1", "property": "surface energy and work function", "of": {"face": "(0 1 -1 3)", "termination": "S, with V at 0.65 Å beneath it as cut"}, "method": {"name": "r²SCAN+rVV10 on a slab", "program": "dft", "known_error": "In our r²SCAN tests on four faces of Fe and Ni, work functions were 0.25 to 1.0 eV too low, and Fe's mean surface energy matched measurement; other magnets' are untested."}, "notes": ["The slab was started in the crystal's magnetic order, and no other was tried at the face.", "The surface stress is rough: in our test on one face of a metal, it went from 0.8 to 1.9 N/m with the mesh and the thickness.", "Layers, chains or molecules can stay where the learned potential left them, with forces under the limit, so the outer atoms' moves are unsure.", "The moments are sizes, for each element's outermost atoms, however deep those lie. Each is within a sphere whose radius is about 0.4 of its atom's shortest bond, so a change in that bond at the face changes the value by that alone.", "The cut breaks 6.0 V–S (2.36 Å) bonds per nm², for the two new faces together.", "The slab is bare and stoichiometric. A learned potential (PET-OMat) chose its cut and starting positions, from which r²SCAN+rVV10 relaxed it. A reconstruction may have been missed, and no other thickness was tried.", "The remaining notes are on the crystal's structure and ground state.", "A real form can lie above another if it is made at high pressure or temperature. DFT can also misrank two forms, as r²SCAN puts rutile above anatase, and hcp Co above bcc.", "r²SCAN+rVV10 can give a metal moments that are too large, or that the real one lacks, and can choose the wrong order."], "caution": "The crystal's structure or ground state is in some doubt; see the notes after the results.", "structure": {"cell": {"a": 3.257, "c": 5.746}, "sites": [["V", "1a", 0, 0, 0], ["S", "2d", "1/3", "2/3", 0.2472]], "relaxed_in": "r²SCAN+rVV10", "starting_structure": "a calculated one from the Materials Project", "slab": {"atoms": 21, "thickness_A": 11.1, "surface_cell": {"a": 3.26, "b": 10.36, "gamma": 99.0}}}, "values": {"surface_energy_J_per_m2": 0.36, "work_function_eV": 5.77, "tensile_surface_stress_averaged_over_directions_N_per_m": 0.5, "outer_atoms_move_out_from_slab_middle_A": {"S": -0.01}, "moment_within_spheres_of_topmost_atoms_μB": {"V": 0.61}, "their_moment_within_spheres_in_the_crystal_μB": {"V": 1.04}}, "ground_state": {"method": "r²SCAN+rVV10", "program": "dft", "energy_above_hull_meV_per_atom": 27, "magnetic_order": "ferromagnetic", "kind_of_order_is_decided_in_this_method": false}, "notes_on_the_results": {"notes": ["The remaining notes are on the crystal's structure and ground state.", "Another structure of this formula, one from the Materials Project in space group P6_3/mmc, lies 13 meV per atom below the crystal.", "The magnetic order is undecided, since the lowest states are too close to rank with confidence.", "The V ions lie on a symmetry axis and, by a rough count from the net moment, may have their d level partly filled, and no run started from a Jahn–Teller distortion that alternates from ion to ion. So r²SCAN+rVV10 could have missed a gap that needs such a distortion, or an order of the orbitals or charges.", "The ground state's bands, in r²SCAN+rVV10, touch or overlap only slightly, and that functional can close a real gap."]}, "run_times": {"this_property": ["The learned potential PET-OMat, first guess at the structure, which DFT may not use (3 atoms): 8 s on 4 vCPUs (Intel Xeon).", "The learned potential PET-OMat, screening and relaxations of candidate slabs, 3 runs (at most 96 atoms): from 24 s (1 face) to 51 s (12 faces) on 16 vCPUs (AMD EPYC), summing to 1.9 min.", "r²SCAN+rVV10 relaxation in a fixed cell, 3 runs (spin-polarised, cell with vacuum): from 15 s (9 atoms, 144 k-points, 3 steps) to 6.2 min (21 atoms, 48 k-points, 6 steps) on 16 vCPUs, summing to 9.0 min.", "r²SCAN+rVV10 single point, 5 runs (spin-polarised): from 12 s (9 atoms, 289 k-points, cell with vacuum) to 91 s (21 atoms, 102 k-points, cell with vacuum) on 16 vCPUs, summing to 4.5 min.", "r²SCAN+rVV10 single point (3 atoms, 3,468 k-points, spin-polarised): 14 s on 4 vCPUs (AMD EPYC).", "Together these used 4.1 vCPU-hours.", "These runs were for 3 cuts of its faces together."]}}